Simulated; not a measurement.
{"formula": "ThCoBN", "space_group": "P4/nmm", "property": "orbital make-up of the electronic states", "method": {"name": "r²SCAN, with Löwdin's projections of the states", "program": "our DFT code", "known_error": "In our tests on 61 crystals, our DFT code and VASP agreed within 0.05 eV on a centre and 1 point on a share nine times in ten, but another choice of orbitals often changes a share by 10 to 60% of itself, and typically moves a centre by 0.1 eV, or by 0.3 for an early metal's d and 0.7 for a metal's p."}, "notes": ["Our DFT code projects the states on free atoms' orbitals, made orthogonal by Löwdin's method, and our own script averages over energy, so counts and shares are approximate.", "A shell's centre is the mean energy of the middle 80% of its filled states, over all its element's atoms, and its marks are the means around their 10% and 90% points. Its count includes its share of the bonds, so a formally empty shell has one too.", "What a shell has below the lowest energy that is counted, as in the 2s bands of N, O and F, is left out, so its count can be short.", "Energies are from the Fermi level, and states are counted down to −12 eV. A shell may have gaps between its marks, so its centre is a mean and needn't be a level. Weight in a distant band can pull a mark far out, and the centre too.", "Densities of states are of both spins, and are converged to about 5%, except beside narrow peaks and in dips. Those at the Fermi level are averaged over about 0.1 eV, so beside a steep edge they take in its tail.", "The rest of the states lies in shells that aren't named, such as most elements' outer s, or in no orbital, as between the atoms. Most metals' empty p shells aren't projected on, so their neighbours' counts and shares take in part of that weight.", "The d shell of Th is wide enough to take in part of the neighbours' states, so its weight in the filled states and at the Fermi level can be too high.", "The f shell of Th is empty in the free atom, so its count is mixed in from other states, and its weight in the filled states and at the Fermi level depends much on the projection.", "These states are calculated without spin–orbit coupling, which would split Th 5f and Th 6d."], "values": {"filled_shells": {"Th 6d": {"electrons_per_atom": 2.2, "centre_eV": -3.72, "lower_mark_eV": -7.5, "upper_mark_eV": -0.6}, "Th 5f": {"electrons_per_atom": 0.6, "centre_eV": -2.85, "lower_mark_eV": -6.3, "upper_mark_eV": -0.4}, "Co 3d": {"electrons_per_atom": 7.8, "centre_eV": -2.13, "lower_mark_eV": -4.3, "upper_mark_eV": -1.0}, "B 2p": {"electrons_per_atom": 2.2, "centre_eV": -4.25, "lower_mark_eV": -6.4, "upper_mark_eV": -1.4}, "N 2p": {"electrons_per_atom": 3.9, "centre_eV": -4.71, "lower_mark_eV": -7.3, "upper_mark_eV": -2.3}}, "states_at_the_fermi_level_per_eV_per_atom": 0.36, "mean_states_per_eV_per_atom_in_ranges_from_the_fermi_level": {"−1.5 to 0 eV": 0.55, "−0.3 to 0 eV": 0.34, "0 to 0.3 eV": 0.41, "0 to 1.5 eV": 0.48}, "shares_at_the_fermi_level_percent": {"Th 6d": 32, "Co 3d": 29, "Th 5f": 16, "B 2p": 8, "N 2p": 6, "the rest": 9}, "states_at_the_fermi_level_per_eV_per_atom_of_its_element": {"Th 6d": 0.46, "Th 5f": 0.23, "Co 3d": 0.41, "B 2p": 0.12, "N 2p": 0.08}}, "structure": {"origin_choice": 2, "cell": {"a": 3.657, "c": 7.398}, "sites": [["Th", "2c", 0.25, 0.25, 0.3125], ["Co", "2a", 0.75, 0.25, 0], ["B", "2c", 0.25, 0.25, 0.8594], ["N", "2c", 0.25, 0.25, 0.6507]], "relaxed_in": "r²SCAN", "starting_structure": "a calculated one from the Open Quantum Materials Database"}, "ground_state": {"method": "r²SCAN", "program": "our DFT code", "energy_above_hull_meV_per_atom": 0, "magnetic_order": "none"}, "notes_on_the_results": {"notes": ["Within 1.5 eV of the Fermi level the density of states, per eV and atom and averaged over about 0.1 eV, is highest (1.06) at −1.45 eV. Within 1.5 eV of the Fermi level it is lowest (0.24) at −0.50 eV."]}, "run_times": {"this_property": ["Our DFT code, r²SCAN single point with density of states (8 atoms, 500 k-points, 2,916-point k-mesh for the density of states): 24 s on 4 vCPUs (AMD EPYC)."]}}